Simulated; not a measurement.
{"step": "CH3C(O)2CHC(CH2)O* → CH3C(O)2CHC(CH)O* + H*", "face": "Rh(100)", "about": "Part of a network of reactions for the thermal atomic layer deposition of Rh on itself. The slab was cut from the crystal at rev-vdW-DF2's lattice (a = 3.811 Å), and is 7.6 Å thick, with its lowest 60% of atoms held. In rev-vdW-DF2 its surface energy is 14% above that of the lowest face that was tried, (111). In rev-vdW-DF2's tests of this slab with Cl, CO and an adatom, a finer k-mesh than the energies' moved an energy of adsorption by up to 0.01 eV (0.6%), a wider cell (where the site was the same) by 0.007 eV (0.4%), and more held layers by 0.02 eV (1.1%), where the percentages are of those energies' mean size.", "method": "Plane-wave PAW DFT in our DFT code. rev-vdW-DF2 made the structures and vibrations, from starts that learned potentials proposed, and r²SCAN+rVV10, optB88-vdW and RPBE are single points on those structures. optB88-vdW is close kin to rev-vdW-DF2, so their agreement shows little, and RPBE has no dispersion, so it binds large fragments too weakly. A star marks what is adsorbed. Each fragment is alone in its cell on a clean face, where a film that grows is crowded and rough. Energies are electronic, with no zero-point energy unless they say so. The slab is Rh80, with its lowest 48 atoms held, in a cell of 1.16 nm² by 25 Å, with a dipole correction. Its k-mesh is 2×2 shifted for structures and 3×3 for energies, which are extrapolated from a Gaussian smearing of 0.2 eV. Each energy had a search for lower electronic states. rev-vdW-DF2's also tested for a magnet, and the other methods have spin only where it found one. Wavenumbers are with the slab held still, so by the reduced mass the stretch of a bond to one of its atoms is too low, by up to about half where that atom is much the lighter. Reactants and products are each at their lowest found, and apart, from runs that aren't among those timed here. Atoms count as bonded within 1.22 times the sum of their covalent radii plus 0.1 Å, and hollows of different stacking aren't told apart.", "search": "The learned potential PET-MAD began 18 scans and 40 guesses with the bonds half made, and refined the lowest, which it also tried at 24 other places. Another learned potential climbed from 32 copies of the lowest tops. DFT tried 3 of the lowest paths, and a lower one may exist. Moves between sites and conformers are taken to be faster than the step. One calculator jumped between all these structures, which is the likely cause of any warning on its trajectory's energy.", "known_errors": ["Against 15 barriers of small molecules on Ru, Rh, Ir and NiAl, derived from measurements (three are those of functionals that match molecular beams, one of them RPBE), the mean absolute error was 0.41 eV (46% of the mean size) in rev-vdW-DF2, 0.50 (55%) in r²SCAN+rVV10, 0.35 (39%) in optB88-vdW and 0.16 (18%) in RPBE. On average rev-vdW-DF2 put the 7 from the gas 0.56 eV (77%) too low, the 5 splittings on the surface 0.29 eV (31%) too low and the 3 recombinations 0.28 eV (22%) too high. In rev-vdW-DF2, 29 differences between them of over 0.2 eV (0.87 on average) were 58% off, and 86% had the right sign. So rev-vdW-DF2 missed our pass mark (0.2 eV and 25%, with differences under 50% off and 85% right in sign). RPBE met it. Trends between faces are barely tested. No measured case had a halogen, a precursor or a large ligand, or was on Mo or a silicide.", "A random 162 steps were searched again on PET-MAD alone, about three times as hard and from another seed. In rev-vdW-DF2 its top was over 0.1 eV lower (about 14% of a typical barrier) in 24, and that much higher in 11. Only 10 of the lower ones were converged saddles that lead to the products, and those were at most 0.5 eV lower.", "As a test of the program alone, VASP made r²SCAN+rVV10 single points on the same structures for 1099 steps of smaller fragments without spin. Its barriers differed from our DFT code's by a mean 0.004 eV (0.6% of their mean size), and by at most 0.03."], "outcome": "The top is a saddle that was converged on DFT's forces, with a negative curvature along its mode. DFT relaxations from its two sides gave the structures before and after it. Those could stop at 0.05 eV/Å, so either may be a shelf and no true minimum.", "top_above_the_reactants_eV": {"rev-vdW-DF2": 0.8, "r²SCAN+rVV10": 0.85, "optB88-vdW": 0.89, "RPBE": 0.81, "range": "0.09 eV, 11% of their mean size (0.09 eV without RPBE)"}, "reaction_energy_eV": {"rev-vdW-DF2": 0.29, "r²SCAN+rVV10": 0.3, "optB88-vdW": 0.36, "RPBE": 0.29, "range": "0.07 eV, 23% of their mean size (0.07 eV without RPBE)", "signs": "agree"}, "rates": {"about": "By transition-state theory, at kT/h over the highest in free energy of the top and the two sides, with no tunnelling, diffusion or count of equivalent paths. Where two fragments meet, a constant is per site, and is to be multiplied by both coverages. The adsorbate's atoms vibrate harmonically on a rigid slab, with imaginary modes and those under 50 cm⁻¹ raised to that, which understates the entropy of what is loosely bound.", "°C": [200, 300, 400], "forward": {"rev-vdW-DF2_zero_point_change_to_the_top_eV": -0.16, "rev-vdW-DF2_prefactor_over_the_top_at_300_°C_per_s": "1.0e+13", "log10_rate_constant_per_s": {"rev-vdW-DF2": [6.1, 7.3, 8.2], "r²SCAN+rVV10": [5.6, 6.9, 7.9], "optB88-vdW": [5.2, 6.6, 7.6], "RPBE": [6.0, 7.3, 8.2], "range": [0.9, 0.7, 0.6], "range_without_RPBE": [0.9, 0.7, 0.6]}}, "backward": {"rev-vdW-DF2_zero_point_change_to_the_top_eV": 0.01, "rev-vdW-DF2_prefactor_over_the_top_at_300_°C_per_s": "6.8e+12", "log10_rate_constant_per_s": {"rev-vdW-DF2": [7.2, 8.2, 8.9], "r²SCAN+rVV10": [6.8, 7.9, 8.7], "optB88-vdW": [7.1, 8.1, 8.9], "RPBE": [7.2, 8.2, 8.9], "range": [0.4, 0.3, 0.2], "range_without_RPBE": [0.4, 0.3, 0.2]}}}, "in_rev-vdW-DF2": {"apart": {"CH3C(O)2CHC(CH2)O*": "C to 1 Rh (×3); O to 2 Rh (×2); O to 1 Rh", "CH3C(O)2CHC(CH)O*": "C to 2 Rh; C to 1 Rh (×2); O to 1 Rh (×2); O to 2 Rh", "H*": "H to 2 Rh"}, "along_the_path": {"before": {"eV_against_the_top_on_the_structures_mesh": -0.36, "parting_C1–H2_Å": 1.14, "bonded": "C to 2 Rh; H to 1 Rh; C to 1 Rh (×2); O to 1 Rh (×2); O to 2 Rh"}, "top": {"eV_against_the_top_on_the_structures_mesh": 0.0, "parting_C1–H2_Å": 1.61, "bonded": "C to 2 Rh; H to 1 Rh; C to 1 Rh (×2); O to 1 Rh (×2); O to 2 Rh"}, "after": {"eV_against_the_top_on_the_structures_mesh": -0.55, "parting_C1–H2_Å": 2.72, "bonded": "C to 2 Rh; H to 2 Rh; C to 1 Rh (×2); O to 1 Rh (×2); O to 2 Rh"}}, "at_the_top": {"bonds_to_the_slab_Å": {"C1–Rh(s)": [2.05, 2.06], "H2–Rh(s)": [1.62], "C4–Rh(s)": [2.44], "O5–Rh(s)": [2.06], "C6–Rh(s)": [2.11], "O13–Rh(s)": [2.07, 2.08], "O14–Rh(s)": [1.98]}, "own_bonds_Å": {"C1–C4": 1.49, "C4–O5": 1.31, "C4–C6": 1.45, "C6–C8": 1.54, "C8–C9": 1.53, "C8–O13": 1.47, "C8–O14": 1.39}, "bader_charge_e": -1.32, "bader_charges_e": {"C1": -0.2, "C4": 0.66, "O5": -1.02, "C6": -0.1, "C8": 0.94, "C9": 0.04, "O13": -0.9, "O14": -0.94}, "work_function_eV": {"clean": 5.37, "with_it": 5.03}, "d_band_centre_of_the_bonded_atoms_when_clean_eV": -1.69, "largest_move_of_a_slab_atom_Å": 0.17, "wavenumbers_cm-1": "807i 115 140 165 194 216 242 307 318 338 390 412 429 489 492 541 580 606 626 661 679 803 851 888 899 910 1029 1081 1084 1116 1192 1229 1311 1341 1418 1427 1880 2953 2962 3018 3032 3040", "structure_Å": "C1 0.00 0.00 1.64; H2 -1.60 -0.17 1.73; H3 0.20 -0.69 2.48; C4 0.21 1.45 1.94; O5 -0.84 2.22 2.09; C6 1.55 1.99 2.10; H7 1.58 2.97 2.59; C8 2.82 1.16 2.37; C9 2.96 0.77 3.84; H10 3.88 0.19 3.97; H11 2.10 0.17 4.16; H12 3.01 1.68 4.46; O13 2.79 -0.10 1.62; O14 3.92 1.91 2.00; Rh(s) -1.36 -0.41 0.15; Rh(s) 1.35 -0.41 0.15; Rh(s) 1.42 2.36 0.03; Rh(s) -1.30 2.40 0.09; Rh(s) 4.13 -0.40 0.06; Rh(s) 4.11 2.36 0.08"}}, "run_times": ["a search for a fragment's poses with the learned potential PET-MAD (94 atoms): 691 s on 16 vCPUs (AMD EPYC).", "a search for a step's saddles with the learned potential PET-MAD (94 atoms): 462 s on 16 vCPUs (Intel Xeon).", "rev-vdW-DF2 search for a saddle and its ends in our DFT code, with the learned potential PET-MAD choosing the steps, 2 runs (94 atoms): 463 to 852 s each on 16 vCPUs (AMD EPYC, Intel Xeon).", "rev-vdW-DF2 relaxation of a slab in our DFT code (80 atoms): 67 s on 16 vCPUs (Intel Xeon).", "rev-vdW-DF2 single point on a slab in our DFT code, with a search for lower electronic states, 3 runs (80 to 94 atoms): 36 to 509 s each on 16 vCPUs (AMD EPYC).", "r²SCAN+rVV10 single point on a slab in our DFT code, with a search for lower electronic states, 2 runs (80 to 94 atoms): 157 to 325 s each on 16 vCPUs (AMD EPYC, Intel Xeon).", "optB88-vdW single point on a slab in our DFT code, with a search for lower electronic states, 2 runs (80 to 94 atoms): 129 to 487 s each on 16 vCPUs (Intel Xeon).", "RPBE single point on a slab in our DFT code, with a search for lower electronic states, 2 runs (80 to 94 atoms): 140 to 153 s each on 16 vCPUs (Intel Xeon).", "searches for saddles and their ends with a learned potential, and not DFT (94 atoms): 6 s on one shared H100.", "rev-vdW-DF2 force constants of an adsorbate by finite differences in our DFT code, 3 runs (94 atoms): 669 to 1,688 s each on 16 vCPUs (AMD EPYC, Intel Xeon)."]}